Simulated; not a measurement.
{"formula": "Hf2Ta2Rh", "space_group": "I4/mmm", "property": "relaxed structure and formation energy", "method": {"name": "r²SCAN", "program": "dft", "known_error": "On alloys and other crystals with few anions or none in our tests, it missed measured formation enthalpies by 0.05 eV per atom and volumes by 1.5% on average. Its competing phases and elements may have used any of our builds. Put on one zero, their energies agreed within 0.13 meV per atom in nine of ten, but about one magnetic run in fifty ended in another state."}, "notes": ["A learned potential took the relaxation's first steps, and DFT finished it. No distortion of lower symmetry was looked for, except any that an order of spins or orbitals brings, so the crystal may be unstable against one.", "The values with spin–orbit coupling rest on a further run, with no atom moved. All the others leave it out.", "The hull is built from a list of measured and predicted phases of these elements, in the same method. Most of those were relaxed by a learned potential and then loosely by DFT, which in a few left the potential's cell as it was.", "In our tests the cohesive energies of 22 transition metals missed by 0.4 eV per atom on average, and a compound carries its elements' errors in proportion.", "The states at the Fermi level are averaged over about 0.1 eV.", "The formation energy is relative to hcp Hf, bcc Ta and fcc Rh.", "Our list of phases has no other structure of this formula, so none was compared."], "structure": {"cell": {"a": 3.313, "c": 16.685}, "sites": [["Hf", "4e", 0, 0, 0.4035], ["Ta", "4e", 0, 0, 0.2043], ["Rh", "2a", 0, 0, 0]], "relaxed_in": "r²SCAN", "before_relaxation": {"source": "a calculated one from the Alexandria database", "space_group": "I4/mmm", "cell": {"a": 3.328, "c": 16.738}, "sites": [["Hf", "4e", 0, 0, 0.4035], ["Ta", "4e", 0, 0, 0.2041], ["Rh", "2a", 0, 0, 0]]}}, "values": {"formation_energy_eV_per_atom": -0.371, "energy_above_hull_meV_per_atom": 18, "cohesive_energy_eV_per_atom": 7.19, "band_gap_eV": 0.0, "states_at_fermi_level_per_eV_per_atom": 0.93, "unenhanced_sommerfeld_coefficient_mJ_per_K2_per_mol_of_atoms": 2.19, "density_g_per_cm3": 14.91, "volume_Å3_per_atom": 18.31, "magnetic_order": "none", "formation_energy_with_spin_orbit_eV_per_atom": -0.374, "band_gap_with_spin_orbit_eV": 0.0, "states_at_fermi_level_with_spin_orbit_per_eV_per_atom": 0.93, "dimensions_of_bonding": 3, "is_polar": false, "nearest_neighbours_Å": {"Ta–Ta": 2.79, "Hf–Rh": 2.84}, "neighbours": {"Hf": "4 Rh at 2.84 Å, 5 Ta (4 at 2.95 and 1 at 3.32 Å) and 5 Hf (1 at 3.22 and 4 at 3.31 Å)", "Ta": "8 Ta (4 at 2.79 and 4 at 3.31 Å), 5 Hf (4 at 2.95 and 1 at 3.32 Å) and 1 Rh at 3.41 Å", "Rh": "8 Hf at 2.84 Å, 4 Rh at 3.31 Å and 2 Ta at 3.41 Å"}, "lowest_mixture_of_other_formulas": [{"formula": "Hf2Rh", "space_group": "I4/mmm", "share_of_atoms": 0.6, "formation_energy_eV_per_atom": -0.641, "structure_is_by_analogy": true}, {"formula": "Ta", "space_group": "P-42_1m", "share_of_atoms": 0.4, "formation_energy_eV_per_atom": -0.01, "lies_below_the_elements_reference": true, "structure_is_from": "the Materials Project"}], "energy_above_that_mixture_meV_per_atom": 18}, "notes_on_the_results": {"notes": ["The relaxed crystal is itself among the listed phases, one from Alexandria.", "No lower state came from starting with parallel or opposed spins."]}, "run_times": {"relaxation_and_ground_state": ["The learned potential PET-MAD, first guess at the structure, which DFT may not use (5 atoms): 13 s on 4 vCPUs (AMD EPYC).", "r²SCAN single point, 16 runs: from 7 s (5 atoms, 512 k-points, light settings) to 35 s (10 atoms, 256 k-points, spin-polarised, light settings) on 4 vCPUs (AMD EPYC), summing to 4.0 min.", "r²SCAN single point (10 atoms, 288 k-points, spin-polarised, light settings): 16 s on 16 vCPUs (AMD EPYC).", "r²SCAN relaxation (5 atoms, 512 k-points, 5 steps): 15 s on 4 vCPUs (AMD EPYC).", "r²SCAN relaxation (5 atoms, 1,125 k-points, 4 steps): 9 s on 16 vCPUs (AMD EPYC).", "r²SCAN single point with band energies (5 atoms, 576 k-points, bands at 218 k-points): 14 s on 4 vCPUs (AMD EPYC).", "r²SCAN single point with density of states (5 atoms, 243 k-points, 1,944-point k-mesh for the density of states): 11 s on 4 vCPUs (AMD EPYC).", "r²SCAN+SOC single point with density of states (5 atoms, 243 k-points, 1,944-point k-mesh for the density of states): 13 s on 16 vCPUs (AMD EPYC).", "Together these used 30 vCPU-minutes."]}}